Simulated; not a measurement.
{"material": "amorphous SiO₂/largely crystalline HfO₂ with an oxide layer of 50% Ca and 50% Sm", "family": "dipole layers between amorphous silica and largely crystalline hafnia", "design": {"dopant": "Sm", "codopant": "Ca", "share": 50}, "added_cations_1e14_per_cm2": {"Ca": 3.63, "Sm": 3.63}, "method": "Learned potentials made this structure. NEP89 quenched the two films, and PET-MAD relaxed them, and then, with every mass set to 25 u, melted the middle of the stack at 5000 K, held it at 3200 K for 4.5 ps, cooled it to 1400 K in 9 ps and then to 100 K, and relaxed it. r²SCAN in our DFT code at 500 eV (PAW, Γ point, dipole correction) then relaxed it for up to 12 steps, towards 0.12 eV/Å. Atoms tagged 0 stayed where the potentials put them, and those tagged 2 moved as one body. The undoped stacks' and crystalline oxides' values were calculated beforehand in our DFT code, with the same PAW files. A threshold shift is the vacuum step of a blank, which is the same stack with a layer of HfO₂, less this stack's. The learned potential is poor for open 4f shells, so it melted Y in place of Sm, and only the DFT relaxation tells the two apart. There Sm is trivalent, with its 4f electrons held in the core, so their levels are left out of the gap.", "check_against_measurements": "This method missed its check: for six elements, differences between mean shifts were 0.32 V off, where 0.25 was allowed and predicting no change gives 0.44. That supports a large change's direction, and not its size. The other quantities are unchecked. No measured shift was compared for Ca. No measured shift was compared for Sm.", "limits": "There is no silicon channel, gate metal or fixed charge, and the layer was put at the interface by hand. The potentials have no explicit long-range electrostatics. PET-MAD's energies favour large dipoles more than r²SCAN's do, so it probably exaggerates differences between layers. The slab's free faces can set its gap. The melt's height is fixed by an assumed volume for each oxide, which the added thickness mostly repeats.", "note": "This is one small glass. Its step scatters from glass to glass by 0.6 to 1.2 V, depending on the layer, so only the mean of many is a prediction. A state's shares are as our DFT code divides it among the atoms, and another division would give other shares.", "caution": "Some of these results are doubtful; see the notes after them.", "zero_of_the_shifts": "The blank only adds HfO₂ to HfO₂, which should shift nothing, yet its vacuum step lies 0.26 ± 0.05 V from that of the stack with no layer, for an unknown cause. So the zero of these shifts is unsure by about that much, and those from the blank were mostly more negative than the measured ones.", "threshold_shift_of_all_cells_V": {"mean": -0.645, "standard_error": 0.078, "cells": 128, "mean_from_the_stack_with_no_layer": -0.38}, "r2SCAN": {"vacuum_step_hafnia_less_silica_eV": -0.912, "slab_gap_eV": 4.122, "highest_filled_state_shares": {"O": 0.96, "Si": 0.0, "Hf": 0.03, "Ca": 0.0, "Sm": 0.01}, "lowest_empty_state_shares": {"O": 0.39, "Si": 0.0, "Hf": 0.59, "Ca": 0.01, "Sm": 0.01}, "threshold_shift_V": -0.91, "largest_force_left_eV_per_angstrom": 0.349, "dopants": {"Ca": {"effective_coordination_number": 4.76, "oxygen_bond_angstrom": 2.349, "share_of_its_oxygens_on_Si": 0.47, "share_of_its_oxygens_on_Hf": 0.53}, "Sm": {"effective_coordination_number": 5.42, "oxygen_bond_angstrom": 2.351, "share_of_its_oxygens_on_Si": 0.3, "share_of_its_oxygens_on_Hf": 0.75}}, "Si_O_Si_bridges": 43, "oxygens_on_one_Si": 10, "O_O_bonds": 0}, "structure_from_the_learned_potentials": {"cell_angstrom": [10.5, 10.5, 29.0], "elements": "O O Si O O O O O O Si Si Si Si O O Si O Si O O O Si Si O O Si O O Si O O O O Si O Si Si O O Si O O O O O O O O Si O O O Si O O O O Si Si Si Si O Si Si O O O O O Si O O Hf O O Hf O Hf Hf O O O Hf Hf O O Hf O Hf O Hf O O O Hf O Hf O O O O O Hf O O O O O O O O O O O O O O O O Hf O O Hf Hf O O O Hf O O Hf Hf O O O Hf O O Hf Hf O Hf Hf Hf O Ca O Ca O O Ca Sm O Sm Ca O O O O Sm O Sm", "tags": "110010010100100011101110111010101001111001101001011001010110000100111010212121212121211122222212111112212222111211112111111211222211222212212122111111111111111111", "positions_angstrom": [[2.891, 3.026, 12.633], [4.554, 7.892, 9.937], [0.344, 5.976, 6.246], [9.718, 9.804, 5.434], [6.21, 0.564, 12.591], [4.152, 6.838, 7.932], [7.251, 0.693, 5.318], [9.14, 4.306, 11.06], [0.529, 8.757, 7.553], [7.227, 7.358, 12.849], [0.458, 9.596, 8.925], [3.5, 6.407, 6.505], [3.983, 6.539, 10.681], [6.832, 5.11, 6.796], [0.654, 3.058, 7.977], [5.507, 4.121, 6.664], [6.572, 10.304, 9.893], [1.321, 6.83, 11.684], [8.157, 5.76, 9.202], [6.113, 8.684, 7.938], [1.391, 2.577, 10.351], [5.186, 3.588, 9.773], [8.875, 5.848, 10.685], [4.323, 5.068, 6.049], [1.694, 8.513, 11.994], [2.642, 9.662, 11.15], [5.633, 2.784, 13.604], [5.189, 3.599, 8.172], [0.328, 2.085, 9.238], [5.562, 2.706, 5.792], [4.733, 5.069, 10.38], [8.28, 10.356, 7.522], [8.643, 7.812, 13.604], [6.818, 10.139, 8.205], [4.544, 0.043, 5.402], [2.686, 2.256, 11.261], [6.951, 1.884, 13.349], [10.42, 6.926, 15.529], [9.846, 9.308, 10.008], [5.759, 1.071, 5.955], [3.595, 9.379, 7.553], [6.761, 8.695, 12.016], [6.732, 3.26, 10.238], [9.48, 6.137, 7.175], [7.814, 1.842, 14.713], [8.721, 3.647, 7.526], [3.735, 7.748, 5.543], [2.015, 9.439, 9.681], [0.486, 8.895, 5.919], [9.289, 2.099, 9.831], [10.261, 6.711, 11.052], [1.92, 6.02, 6.723], [4.563, 8.34, 8.357], [8.073, 2.225, 12.191], [1.916, 9.595, 5.474], [4.092, 2.507, 10.37], [0.292, 7.362, 5.349], [5.934, 9.962, 11.399], [9.244, 7.998, 15.156], [8.717, 0.44, 6.05], [3.476, 9.358, 5.924], [0.119, 4.393, 5.767], [10.071, 3.192, 6.761], [8.272, 2.963, 10.782], [9.642, 1.796, 6.049], [0.574, 0.648, 8.549], [4.284, 9.769, 11.418], [2.33, 0.674, 11.741], [8.135, 7.612, 16.301], [8.234, 5.179, 7.663], [7.704, 6.377, 11.654], [5.866, 0.78, 7.552], [6.632, 5.873, 22.155], [1.172, 2.344, 18.122], [4.884, 6.987, 21.864], [8.427, 3.355, 16.079], [6.631, 4.5, 23.627], [4.962, 10.002, 19.45], [1.385, 3.21, 23.255], [6.467, 5.772, 20.018], [3.134, 4.501, 23.626], [8.364, 7.19, 19.063], [8.384, 8.46, 23.251], [3.148, 1.874, 18.003], [1.386, 9.715, 21.668], [2.785, 7.501, 16.329], [8.365, 1.887, 19.413], [1.27, 7.736, 18.827], [3.132, 5.873, 22.152], [3.133, 9.75, 23.627], [10.133, 0.627, 22.151], [10.133, 4.503, 23.628], [3.134, 2.06, 23.682], [6.634, 7.31, 23.68], [2.85, 6.77, 18.287], [1.385, 4.464, 21.671], [1.137, 3.981, 19.387], [4.93, 5.671, 17.732], [4.906, 3.075, 18.0], [6.985, 3.324, 19.578], [10.145, 3.808, 15.302], [8.382, 4.465, 21.672], [8.384, 3.209, 23.254], [3.699, 5.215, 14.942], [10.134, 2.061, 23.679], [3.132, 7.309, 23.677], [4.884, 1.738, 21.864], [10.134, 7.312, 23.679], [9.648, 9.336, 18.055], [6.672, 4.264, 15.786], [10.257, 5.652, 19.988], [8.382, 9.714, 21.667], [9.817, 9.515, 15.112], [3.856, 8.519, 18.703], [6.222, 6.719, 13.872], [3.27, 0.552, 19.928], [8.383, 6.989, 21.863], [8.691, 1.793, 17.428], [6.874, 0.405, 19.98], [8.352, 9.162, 19.555], [3.338, 5.771, 19.988], [8.631, 4.896, 17.605], [6.564, 7.184, 17.487], [6.633, 0.624, 22.154], [9.747, 0.401, 20.023], [6.534, 8.797, 18.695], [10.133, 9.753, 23.62], [1.384, 8.46, 23.251], [4.883, 9.711, 21.67], [1.385, 1.741, 21.864], [8.336, 4.976, 19.578], [4.81, 4.086, 16.238], [4.884, 4.462, 21.669], [6.634, 2.06, 23.68], [6.634, 9.751, 23.626], [4.884, 8.457, 23.253], [3.465, 2.511, 16.011], [8.383, 1.74, 21.863], [3.133, 0.624, 22.155], [3.608, 9.373, 16.627], [1.383, 6.99, 21.862], [4.933, 4.384, 19.539], [10.132, 5.875, 22.155], [4.884, 3.208, 23.253], [3.054, 3.285, 19.581], [9.784, 9.263, 12.122], [2.353, 6.377, 10.492], [4.584, 4.563, 12.883], [4.655, 0.348, 17.666], [9.723, 3.249, 19.739], [3.827, 1.341, 14.015], [10.354, 0.407, 16.726], [1.461, 5.238, 17.72], [1.269, 5.227, 15.115], [1.344, 9.828, 19.416], [4.18, 6.756, 12.248], [5.359, 8.107, 16.306], [2.0, 0.009, 17.206], [1.424, 6.103, 13.094], [4.2, 7.42, 14.388], [3.731, 9.651, 14.689], [10.117, 6.842, 17.802]]}, "structure_after_r2SCAN": {"cell_angstrom": [10.5, 10.5, 29.0], "elements": "O O Si O O O O O O Si Si Si Si O O Si O Si O O O Si Si O O Si O O Si O O O O Si O Si Si O O Si O O O O O O O O Si O O O Si O O O O Si Si Si Si O Si Si O O O O O Si O O Hf O O Hf O Hf Hf O O O Hf Hf O O Hf O Hf O Hf O O O Hf O Hf O O O O O Hf O O O O O O O O O O O O O O O O Hf O O Hf Hf O O O Hf O O Hf Hf O O O Hf O O Hf Hf O Hf Hf Hf O Ca O Ca O O Ca Sm O Sm Ca O O O O Sm O Sm", "tags": "110010010100100011101110111010101001111001101001011001010110000100111010212121212121211122222212111112212222111211112111111211222211222212212122111111111111111111", "positions_angstrom": [[2.854, 3.178, 12.536], [4.436, 7.921, 9.922], [0.344, 5.976, 6.246], [9.718, 9.804, 5.434], [6.656, 0.122, 12.527], [4.152, 6.838, 7.932], [7.251, 0.693, 5.318], [9.167, 4.206, 10.94], [0.529, 8.757, 7.553], [7.075, 7.265, 12.654], [0.458, 9.596, 8.925], [3.5, 6.407, 6.505], [3.888, 6.479, 10.547], [6.832, 5.11, 6.796], [0.654, 3.058, 7.977], [5.507, 4.121, 6.664], [6.608, 10.322, 9.85], [1.237, 6.92, 11.524], [8.098, 5.746, 9.188], [6.113, 8.684, 7.938], [1.292, 2.607, 10.366], [5.158, 3.562, 9.758], [8.853, 5.766, 10.655], [4.323, 5.068, 6.049], [1.779, 8.538, 11.928], [2.642, 9.73, 11.106], [5.581, 2.433, 13.014], [5.189, 3.599, 8.172], [0.304, 2.076, 9.214], [5.562, 2.706, 5.792], [4.713, 5.06, 10.261], [8.28, 10.356, 7.522], [8.412, 8.009, 13.288], [6.818, 10.139, 8.205], [4.544, 0.043, 5.402], [2.646, 2.338, 11.208], [6.971, 1.658, 13.131], [10.105, 6.996, 15.168], [9.878, 9.335, 10.049], [5.759, 1.071, 5.955], [3.595, 9.379, 7.553], [6.541, 8.342, 11.57], [6.705, 3.215, 10.24], [9.48, 6.137, 7.175], [7.686, 1.788, 14.571], [8.721, 3.647, 7.526], [3.735, 7.748, 5.543], [2.022, 9.488, 9.64], [0.486, 8.895, 5.919], [9.234, 2.022, 9.701], [10.198, 6.672, 10.896], [1.92, 6.02, 6.723], [4.563, 8.34, 8.357], [8.185, 2.045, 12.06], [1.916, 9.595, 5.474], [4.022, 2.501, 10.276], [0.292, 7.362, 5.349], [5.949, 9.805, 11.279], [9.043, 8.174, 14.803], [8.717, 0.44, 6.05], [3.476, 9.358, 5.924], [0.119, 4.393, 5.767], [10.071, 3.192, 6.761], [8.263, 2.885, 10.686], [9.642, 1.796, 6.049], [0.574, 0.648, 8.549], [4.302, 9.869, 11.38], [2.329, 0.745, 11.697], [7.911, 7.961, 15.97], [8.234, 5.179, 7.663], [7.679, 6.076, 11.734], [5.866, 0.78, 7.552], [6.315, 6.077, 21.824], [0.84, 2.55, 17.853], [4.566, 7.191, 21.533], [7.984, 3.511, 15.827], [6.314, 4.704, 23.296], [4.676, 10.212, 19.109], [1.068, 3.414, 22.924], [6.156, 6.022, 19.717], [2.817, 4.705, 23.295], [8.057, 7.462, 18.76], [8.066, 8.664, 22.92], [2.82, 2.062, 17.749], [1.069, 9.919, 21.337], [2.429, 7.703, 16.071], [8.02, 2.147, 19.186], [1.075, 8.0, 18.606], [2.815, 6.077, 21.821], [2.816, 9.954, 23.296], [9.816, 0.831, 21.82], [9.816, 4.707, 23.297], [2.816, 2.264, 23.35], [6.316, 7.514, 23.349], [2.606, 6.989, 18.015], [1.068, 4.668, 21.34], [0.839, 4.212, 19.086], [4.685, 5.865, 17.472], [4.641, 3.2, 17.764], [6.637, 3.571, 19.344], [9.794, 3.706, 15.185], [8.064, 4.669, 21.341], [8.066, 3.413, 22.923], [3.46, 5.384, 14.729], [9.816, 2.266, 23.348], [2.815, 7.513, 23.346], [4.566, 1.942, 21.533], [9.816, 7.517, 23.348], [9.388, 9.616, 17.718], [6.137, 4.12, 15.14], [9.935, 5.891, 19.621], [8.065, 9.918, 21.336], [9.698, 9.663, 14.679], [3.663, 8.68, 18.395], [6.071, 6.737, 13.75], [2.963, 0.755, 19.589], [8.066, 7.193, 21.532], [8.241, 2.048, 17.205], [6.55, 0.625, 19.668], [8.048, 9.444, 19.198], [3.017, 5.952, 19.688], [7.938, 5.191, 17.2], [6.334, 7.439, 17.139], [6.316, 0.828, 21.823], [9.428, 0.662, 19.712], [6.28, 9.093, 18.266], [9.815, 9.957, 23.289], [1.067, 8.664, 22.92], [4.566, 9.915, 21.339], [1.068, 1.945, 21.533], [7.994, 5.237, 19.229], [4.452, 4.309, 16.071], [4.567, 4.666, 21.338], [6.317, 2.264, 23.349], [6.317, 9.955, 23.295], [4.567, 8.661, 22.922], [3.045, 2.828, 15.79], [8.066, 1.945, 21.532], [2.816, 0.828, 21.824], [3.28, 9.556, 16.335], [1.066, 7.194, 21.531], [4.651, 4.57, 19.256], [9.815, 6.079, 21.824], [4.567, 3.413, 22.922], [2.746, 3.491, 19.277], [9.4, 9.813, 12.119], [2.258, 6.401, 10.338], [4.986, 4.646, 12.932], [4.33, 0.549, 17.33], [9.38, 3.536, 19.33], [3.633, 1.538, 13.893], [10.011, 0.804, 16.276], [1.195, 5.445, 17.432], [1.052, 5.195, 14.897], [0.975, 10.123, 19.077], [4.111, 6.606, 12.101], [5.052, 8.27, 15.988], [1.689, 0.248, 16.888], [1.319, 6.221, 12.942], [3.839, 7.577, 14.06], [3.421, 9.887, 14.434], [9.891, 7.165, 17.494]]}, "notes_on_the_results": {"known_limit": "Where our DFT code holds a lanthanide's 4f shell in the core, it uses pslibrary's PAW files with an added f projector. That projector was set by agreement with VASP, so a repeat in VASP isn't wholly independent. "}, "run_times": ["melt and quench of 2 cells with the learned potential PET-MAD, 64 runs (162 atoms): 2,143 to 5,808 s each on 4 vCPUs (AMD EPYC, Intel Xeon).", "r²SCAN relaxation in our DFT code, 128 runs (162 atoms): 126 to 911 s each on 16 vCPUs (AMD EPYC, Intel Xeon).", "HSE06 single point in our DFT code, 4 runs (162 atoms): 661 to 1,191 s each on 16 vCPUs (AMD EPYC, Intel Xeon)."]}